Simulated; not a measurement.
{"formula": "ScZr2Pd", "space_group": "I4/mmm", "property": "orbital make-up of the electronic states", "method": {"name": "r²SCAN, with Löwdin's projections of the states", "program": "our DFT code", "known_error": "In our tests on 61 crystals, our DFT code and VASP agreed within 0.05 eV on a centre and 1 point on a share nine times in ten, but another choice of orbitals often changes a share by 10 to 60% of itself, and typically moves a centre by 0.1 eV, or by 0.3 for an early metal's d and 0.7 for a metal's p."}, "notes": ["Our DFT code projects the states on free atoms' orbitals, made orthogonal by Löwdin's method, and our own script averages over energy, so counts and shares are approximate.", "A shell's centre is the mean energy of the middle 80% of its filled states, over all its element's atoms, and its marks are the means around their 10% and 90% points. Its count includes its share of the bonds, so a formally empty shell has one too.", "Energies are from the Fermi level, and states are counted down to −12 eV, or −17 for Sc 3d and Zr 4d. A shell may have gaps between its marks, so its centre is a mean and needn't be a level. Weight in a distant band can pull a mark far out, and the centre too.", "Densities of states are of both spins, and are converged to about 5%, except beside narrow peaks and in dips. Those at the Fermi level are averaged over about 0.1 eV, so beside a steep edge they take in its tail.", "The rest of the states lies in shells that aren't named, such as most elements' outer s, or in no orbital, as between the atoms. Most metals' empty p shells aren't projected on, so their neighbours' counts and shares take in part of that weight.", "The d shell of Sc is wide enough to take in part of the neighbours' states, so its weight in the filled states and at the Fermi level can be too high."], "structure": {"cell": {"a": 4.712, "c": 14.869}, "sites": [["Sc", "4e", 0, 0, 0.1438], ["Zr", "4c", 0, 0.5, 0], ["Zr", "4e", 0, 0, 0.3644], ["Pd", "4d", 0, 0.5, 0.25]], "relaxed_in": "r²SCAN", "starting_structure": "a calculated one from the Alexandria database"}, "values": {"filled_shells": {"Sc 3d": {"electrons_per_atom": 1.7, "centre_eV": -1.65, "lower_mark_eV": -4.0, "upper_mark_eV": -0.2}, "Zr 4d": {"electrons_per_atom": 3.2, "centre_eV": -1.33, "lower_mark_eV": -3.5, "upper_mark_eV": -0.2}, "Pd 4d": {"electrons_per_atom": 9.2, "centre_eV": -3.75, "lower_mark_eV": -4.4, "upper_mark_eV": -2.5}}, "states_at_the_fermi_level_per_eV_per_atom": 1.03, "mean_states_per_eV_per_atom_in_ranges_from_the_fermi_level": {"−1.5 to 0 eV": 1.07, "−0.3 to 0 eV": 1.05, "0 to 0.3 eV": 0.97, "0 to 1.5 eV": 1.09}, "shares_at_the_fermi_level_percent": {"Zr 4d": 58, "Sc 3d": 23, "Pd 4d": 5, "the rest": 14}, "states_at_the_fermi_level_per_eV_per_atom_of_its_element": {"Sc 3d": 0.93, "Zr 4d": 1.2, "Pd 4d": 0.19}}, "ground_state": {"method": "r²SCAN", "program": "our DFT code", "energy_above_hull_meV_per_atom": 72, "magnetic_order": "none"}, "notes_on_the_results": {"notes": ["Within 1.5 eV of the Fermi level the density of states, per eV and atom and averaged over about 0.1 eV, is highest (1.42) at +1.20 eV. Within 1.5 eV of the Fermi level it is lowest (0.68) at −0.60 eV."]}, "run_times": {"this_property": ["Our DFT code, r²SCAN single point with density of states (8 atoms, 8×8×8 k-mesh, 15×15×15 k-mesh for the density of states): 22 s on 16 vCPUs (AMD EPYC)."]}}